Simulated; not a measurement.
{"formula": "Rb3TaPoSe3", "space_group": "R3m", "property": "spin–orbit splittings at the band edges", "method": {"name": "r²SCAN with spin–orbit coupling", "program": "dft", "known_error": "In our tests on 11 semiconductors with no atom heavier than tellurium, r²SCAN's split-off energies were typically 5% under the measured ones (in Carrier and Wei, arXiv:cond-mat/0403409), while its gaps are usually too narrow, and its spin splittings have had only one test against measurement (Sakano et al., arXiv:1205.3005)."}, "notes": ["The bands, and so the gap, were made self-consistent with spin–orbit coupling, with no atom moved.", "Coordinates of k are in the reciprocal axes of the conventional cell.", "The remaining notes are on the crystal's structure and ground state.", "Nearly all the compounds of Po from which the hull is built are copies of like elements' compounds, so a missing competing phase is likelier than usual.", "Without spin–orbit coupling, the gap in r²SCAN+rVV10 of a compound of Pb, Bi or Po can be far wider than the real one, as it is in PbTe and Bi₂Te₃.", "With spin–orbit coupling a gap in r²SCAN+rVV10 is usually too narrow, so it needn't be nearer the real one than the gap without."], "values": {"r²SCAN_gap_without_the_coupling_eV": 2.3, "r²SCAN_gap_with_the_coupling_eV": 1.86, "valence_top_at": "near k = (0.02, 0.96, 0.5)", "conduction_bottom_at": "near k = (0.02, 0.96, 0.5)", "valence_spin_splitting_meV": 0, "valence_spin_splitting_coefficient_α_eV_Å": "under 0.05", "conduction_spin_splitting_meV": 5, "conduction_spin_splitting_coefficient_α_eV_Å": 0.1}, "structure": {"cell": {"a": 11.247, "c": 8.173}, "sites": [["Rb", "9b", 0.1478, 0.8522, 0], ["Ta", "3a", 0, 0, 0.6233], ["Po", "3a", 0, 0, 0.286], ["Se", "9b", 0.218, 0.782, 0.3899]], "relaxed_in": "r²SCAN+rVV10", "starting_structure": "a guess, made by putting other elements into another crystal's structure, with its cell estimated from like compounds, by learned potentials and a fit to DFT's volumes"}, "ground_state": {"method": "r²SCAN+rVV10", "program": "dft", "energy_above_hull_meV_per_atom": 37, "magnetic_order": "none"}, "notes_on_the_results": {"notes": ["Without the coupling, the valence edge at the zone-boundary point k = (0, 1, 0.5) has three levels within 91 meV. With it, the second pair of levels there lies 431 meV lower than the first, and the third 625 meV lower. The closest fit to one threefold level has a split-off energy of 406 meV. That doesn't count as a value, since the fit misses one of the levels by 189 meV.", "Without the coupling, the conduction edge isn't a threefold level that lies clear of the other bands, so it gets no split-off energy.", "Spins at the valence edge: the band's two branches lie within 1 meV of each other. Near the zone-boundary point k = (0, 1, 0.5) they have no splitting that is linear in k, or one with a coefficient under 0.05 eV Å.", "Spins at the conduction edge: the band's two branches lie 4.8 meV apart. The edge lies 0.023 Å⁻¹ from the zone-boundary point k = (0, 1, 0.5), where time reversal makes them meet, and 1.1 meV lower than the band there. Near that point they part by 2αk, with a linear coefficient α of 0.10 eV Å across [0 0 1] and next to nothing along it. The two branches carry next to no spin. What they have is about 2% of a full spin, and its share on one axis, 50%, doesn't count."]}, "run_times": {"this_property": ["r²SCAN single point, 2 runs (8 atoms): 12 s (28 k-points) and 41 s (175 k-points) on 4 vCPUs (Intel Xeon).", "r²SCAN single point with band energies, 2 runs (8 atoms, 28 k-points): 14 s (bands at 3 k-points) and 44 s (bands at 33 k-points) on 4 vCPUs (Intel Xeon).", "r²SCAN+SOC single point with band energies (8 atoms, 28 k-points, with a search for the band edges over many further k-points): 77 s on 16 vCPUs (AMD EPYC).", "Together these used 28 vCPU-minutes."]}}